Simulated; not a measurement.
{"formula": "Sr2WO5", "space_group": "Pnma", "property": "Seebeck coefficient against doping and temperature", "of": {"carriers": "electrons"}, "method": {"name": "Boltzmann equation at a constant relaxation time, on HSE06's bands with spin–orbit coupling, as our own script fitted them to its levels and r²SCAN's", "program": "The DFT code and BoltzTraP2 26.3.1", "known_error": "In our only tests with gaps over 1 eV in r²SCAN, on three oxides and TiCoSb, whose gaps reach 2.2 eV, it fell short of all 14 measured coefficients, typically by a third. Our checks add no k-points between the lines that a note describes, so a value can occasionally be off by several times what they show, above all where many bands cross near an edge, as in a supercell."}, "notes": ["Each mass is that of one parabolic band with as many electrons and the same conductivity or Seebeck coefficient.", "While one sign of carrier conducts, the coefficient depends on how the relaxation time changes with energy, and not on its length. The second set of values has scattering in proportion to the density of states, which in doped crystals missed measurements by more, nearly always falling short, and sometimes had the wrong sign.", "The highest power factor is sought among the dopings of 10¹⁷ to 10²¹ per cm³ that give the coefficient the carriers' own sign, and leave the Fermi level within 0.5 eV of the gap.", "Doping only moves the Fermi level in the static crystal's bands, which is crude at 10²¹ per cm³. Phonon drag and polarons are left out, and whether the crystal can be so doped or so heated isn't calculated.", "The remaining notes are on the crystal's structure and ground state.", "A real form can lie above another if it is made at high pressure or temperature. DFT can also misrank two forms, as r²SCAN puts rutile above anatase, and hcp Co above bcc.", "In a wide-gap oxide of Ti, V, Nb, Ta, Mo or W, the gap in r²SCAN is typically 0 to 15% below the measured edge of absorption, by our tests."], "caution": "Some of these results are doubtful; see the notes after them.", "values": {"net_doping_per_cm3": [1e+18, 1e+19, 1e+20, 1e+21], "seebeck_coefficient_microvolt_per_K": {"300 K": [-675, -477, -279, -84], "600 K": [-722, -523, -324, -120], "900 K": [-742, -544, -344, -138]}, "seebeck_coefficient_with_scattering_by_density_of_states_microvolt_per_K": {"300 K": [-657, -460, -270, -104], "600 K": [-738, -540, -342, -145], "900 K": [-761, -563, -364, -158]}, "seebeck_coefficient_by_axis_microvolt_per_K": {"a": {"300 K": [-634, -436, -238, null], "600 K": [null, null, null, null], "900 K": [null, null, null, null]}, "b": {"300 K": [-678, -480, -282, -86], "600 K": [-724, -526, -327, -122], "900 K": [-744, -545, -346, -139]}, "c": {"300 K": [-630, -432, -233, -22], "600 K": [-665, -467, -267, null], "900 K": [-686, -488, -288, null]}}, "conductivity_over_relaxation_time_1e18_per_ohm_m_s": {"300 K": [0.019, 0.19, 1.9, 18], "600 K": [0.017, 0.17, 1.7, 16], "900 K": [0.016, 0.16, 1.6, 15]}, "conductivity_over_relaxation_time_by_axis_1e18_per_ohm_m_s": {"a": {"300 K": [0.0012, 0.012, 0.11, null], "600 K": [null, null, null, null], "900 K": [null, null, null, null]}, "b": {"300 K": [0.053, 0.53, 5.3, 51], "600 K": [0.05, 0.5, 5.0, 48], "900 K": [0.047, 0.47, 4.7, 44]}, "c": {"300 K": [0.0023, 0.023, 0.22, 1.2], "600 K": [0.0014, 0.014, 0.13, null], "900 K": [0.001, 0.0099, 0.096, null]}}, "fermi_level_above_the_conduction_band_bottom_eV": {"300 K": [-0.14, -0.08, -0.02, 0.08], "600 K": [-0.33, -0.21, -0.08, 0.07], "900 K": [-0.53, -0.35, -0.17, 0.05]}, "conductivity_mass_in_electron_masses": {"300 K": [1.5, 1.5, 1.5, 1.6], "600 K": [1.6, 1.6, 1.6, 1.7], "900 K": [1.7, 1.7, 1.8, 1.9]}, "seebeck_mass_in_electron_masses": {"300 K": [4.1, 4.1, 4.0, 2.9], "600 K": [2.9, 2.9, 2.9, 2.2], "900 K": [2.3, 2.3, 2.2, 1.8]}, "highest_power_factor_over_relaxation_time_1e10_W_per_m_K2_s": {"300 K": 19, "600 K": 28, "900 K": 32}, "doping_at_that_power_factor_per_cm3": {"300 K": 3e+20, "600 K": 5e+20, "900 K": 6e+20}, "seebeck_coefficient_at_that_power_factor_microvolt_per_K": {"300 K": -175, "600 K": -186, "900 K": -192}, "gap_of_these_bands_eV": 4.32}, "structure": {"cell": {"a": 7.21, "b": 5.548, "c": 10.946}, "sites": [["Sr", "4c", 0.021, 0.25, 0.2166], ["Sr", "4c", 0.3173, 0.25, 0.9149], ["W", "4c", 0.3124, 0.25, 0.5644], ["O", "4a", 0, 0, 0], ["O", "4c", 0.227, 0.25, 0.3955], ["O", "4c", 0.4594, 0.25, 0.7042], ["O", "8d", 0.1605, 0.002, 0.61]], "relaxed_in": "r²SCAN", "starting_structure": "a calculated one from the Materials Project"}, "ground_state": {"method": "r²SCAN", "program": "dft", "energy_above_hull_meV_per_atom": 13, "magnetic_order": "none"}, "notes_on_the_results": {"notes": ["The bands are r²SCAN's, corrected by a fit to HSE06's own levels at 36 k-points. Near the edges the fit misses a point that is left out of it by about 3 meV, on average.", "The bands have a gap of 4.32 eV, against a gap of 3.30 eV in r²SCAN with spin–orbit coupling.", "Within 0.3 eV of their bottom, the conduction bands have minima at Γ (one valley) and at the zone-boundary point k = (0.5, 0, 0.5) (one valley, 0.03 eV higher). Here k is in the reciprocal axes of the conventional cell. Valleys with a barrier of under 15 meV between them count as one. Where two bands cross, the interpolation can make the crossing look like a valley.", "The sums count the calculated bands' states within 1.2 eV of the band edges, with BoltzTraP2's limit on the Fermi function's argument (fd._FD_XMAX) set to 60. For the second set, our script finds the mean squared velocity at each energy in bins of 0.005 meV, on up to eight randomly shifted k-meshes.", "BoltzTraP2 interpolated the bands from 326 k-points that symmetry leaves distinct, and misses further points near the edges by about 1 meV. The crystal's lattice planes lie up to 10.9 Å apart, so each k-point near a band edge was put on a line of 12 across the zone, at right angles to those planes. As a check, the sums were repeated with lines of half as many, and with a Fourier series that is smoother from one line to the next, each time with other random shifts. That changes the given tables of Seebeck coefficients and conductivities by 2% or less, with a coefficient's size taken as at least 86 μV/K and at most 500. The values along an axis are null wherever it conducts under 2% as well as the best, since the fit's errors of a few meV can exceed the bands' own dispersion along it.", "The values without an axis are for grains of all orientations side by side. It can conduct under 5% as well along a and along c as it does at best, so the coefficient there is of little use.", "The remaining notes are on the crystal's structure and ground state.", "The crystal lies 13 meV per atom above another structure of this formula, one from our own calculations in space group C2/m."]}, "run_times": {"this_property": ["r²SCAN+SOC single point with band energies, 11 runs (32 atoms, 24 k-points): from 25 s (bands at 6 k-points) to 7.8 min (bands at 50 k-points) on 16 vCPUs, summing to 25 min.", "Gaussian-process model of a hybrid's correction to the bands, 3 runs: 2 to 3 s each on 4 vCPUs (AMD EPYC), summing to 7 s.", "HSE06+SOC single point with band energies, 5 runs (32 atoms, 12 k-points, bands at 6 k-points, light settings): 2.4 to 2.6 min each on 32 vCPUs (AMD EPYC), summing to 12 min.", "BoltzTraP2, band interpolation and Boltzmann transport, 3 runs (32 atoms, 28 bands): from 18 s to 21 s (both of those: 326 irreducible k-points) on 4 vCPUs (AMD EPYC), summing to 58 s.", "BoltzTraP2, band interpolation and search for valleys (32 atoms, 28 bands, 182 irreducible k-points): 2 s on 4 vCPUs (AMD EPYC).", "Together these used 14 vCPU-hours."]}}